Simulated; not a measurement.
{"material": "amorphous SiO₂/largely crystalline HfO₂ with an oxide layer of 75% Y and 25% La", "family": "dipole layers between amorphous silica and largely crystalline hafnia", "design": {"dopant": "Y", "codopant": "La", "share": 25}, "added_cations_1e14_per_cm2": {"La": 1.81, "Y": 5.44}, "method": "Learned potentials made this structure. NEP89 quenched the two films, and PET-MAD relaxed them, and then, with every mass set to 25 u, melted the middle of the stack at 5000 K, held it at 3200 K for 4.5 ps, cooled it to 1400 K in 9 ps and then to 100 K, and relaxed it. r²SCAN at 500 eV (PAW, Γ point, dipole correction) then relaxed it for up to 12 steps, towards 0.12 eV/Å. Atoms tagged 0 stayed where the potentials put them, and those tagged 2 moved as one body. The undoped stacks' and crystalline oxides' values were calculated beforehand in the DFT code, with the same PAW files. A threshold shift is the vacuum step of a blank, which is the same stack with a layer of HfO₂, less this stack's.", "check_against_measurements": "This method missed its check: for six elements, differences between mean shifts were 0.32 V off, where 0.25 was allowed and predicting no change gives 0.44. That supports a large change's direction, and not its size. The other quantities are unchecked. Measured with Y alone, in other stacks: −0.14 V for 0.1 nm of its oxide, and −0.22 V for 0.7 nm (Zheng et al., IEEE Transactions on Electron Devices, 2022).", "limits": "There is no silicon channel, gate metal or fixed charge, and the layer was put at the interface by hand. The potentials have no explicit long-range electrostatics. PET-MAD's energies favour large dipoles more than r²SCAN's do, so it probably exaggerates differences between layers. The slab's free faces can set its gap. The melt's height is fixed by an assumed volume for each oxide, which the added thickness mostly repeats.", "note": "This is one small glass. Its step scatters from glass to glass by 0.6 to 1.2 V, depending on the layer, so only the mean of many is a prediction. A state's shares are as the DFT code divides it among the atoms, and another division would give other shares.", "zero_of_the_shifts": "The blank only adds HfO₂ to HfO₂, which should shift nothing, yet its vacuum step lies 0.26 ± 0.05 V from that of the stack with no layer, for an unknown cause. So the zero of these shifts is unsure by about that much, and those from the blank were mostly more negative than the measured ones.", "threshold_shift_of_all_cells_V": {"mean": -0.357, "standard_error": 0.072, "cells": 128, "mean_from_the_stack_with_no_layer": -0.092}, "r2SCAN": {"vacuum_step_hafnia_less_silica_eV": -0.734, "slab_gap_eV": 4.364, "highest_filled_state_shares": {"Si": 0.0, "O": 0.95, "Hf": 0.03, "Y": 0.01, "La": 0.01}, "lowest_empty_state_shares": {"Si": 0.0, "O": 0.4, "Hf": 0.59, "Y": 0.0, "La": 0.01}, "threshold_shift_V": -0.514, "largest_force_left_eV_per_angstrom": 0.056, "dopants": {"La": {"effective_coordination_number": 5.67, "oxygen_bond_angstrom": 2.451, "share_of_its_oxygens_on_Si": 0.25, "share_of_its_oxygens_on_Hf": 0.75}, "Y": {"effective_coordination_number": 4.81, "oxygen_bond_angstrom": 2.224, "share_of_its_oxygens_on_Si": 0.48, "share_of_its_oxygens_on_Hf": 0.52}}, "Si_O_Si_bridges": 43, "oxygens_on_one_Si": 10, "O_O_bonds": 0}, "structure_from_the_learned_potentials": {"cell_angstrom": [10.5, 10.5, 29.0], "elements": "Si O O O O O O Si O Si O O Si O Si Si O O O O O O O Si O Si Si Si O Si O O Si O Si O O O Si Si O O O O O O Si Si O O O O O O Si Si O O O O O Si Si O O O O Si O Si O Si Hf O O Hf O O Hf Hf Hf O O Hf O O Hf O O O O O O Hf Hf O O Hf O O O O O O O O Hf O O Hf O O Hf Hf O O Hf O O O O O O Hf O Hf O O O Hf O O O Hf Hf Hf Hf O O O O O Hf Hf Y O O Y La O O O Y O Y Y O La Y O O O O O", "tags": "11101010101011101001100101010110001111101001011000011100110100110100000121111222111222112121221211121112111222122122121122212111121221212121222211111111111111111111", "positions_angstrom": [[4.55, 4.826, 13.222], [3.416, 9.312, 11.037], [7.502, 6.993, 12.522], [4.388, 4.452, 5.978], [1.838, 7.133, 11.333], [7.135, 4.186, 5.911], [0.859, 3.795, 15.002], [8.097, 5.47, 6.286], [7.186, 2.346, 11.961], [2.338, 1.19, 5.722], [6.516, 1.306, 9.702], [5.652, 2.505, 7.355], [5.536, 7.405, 9.534], [6.9, 6.535, 9.795], [7.556, 5.753, 13.505], [0.326, 8.301, 8.347], [7.999, 10.334, 11.541], [5.387, 7.601, 7.956], [7.51, 8.94, 6.889], [5.379, 0.446, 11.771], [2.514, 8.038, 13.76], [2.685, 3.723, 7.69], [7.8, 0.941, 7.48], [0.766, 2.616, 11.269], [9.202, 10.196, 5.334], [6.921, 0.94, 11.231], [0.176, 9.542, 5.665], [1.303, 7.418, 12.834], [9.549, 5.746, 5.586], [1.548, 4.482, 13.729], [0.069, 8.453, 12.714], [5.148, 8.707, 5.694], [6.307, 1.23, 8.127], [0.181, 9.492, 7.279], [2.725, 7.981, 10.284], [6.046, 5.035, 13.932], [9.694, 8.237, 9.464], [0.941, 6.014, 13.594], [7.346, 5.162, 9.011], [5.132, 10.328, 5.95], [9.672, 2.708, 11.401], [1.743, 5.409, 5.75], [5.978, 4.854, 8.192], [1.445, 3.837, 12.204], [0.517, 6.892, 7.557], [3.51, 1.865, 9.367], [4.1, 7.597, 13.827], [0.481, 6.482, 5.983], [0.49, 7.967, 5.197], [2.345, 2.781, 5.265], [3.814, 0.568, 5.405], [5.917, 8.672, 10.543], [1.82, 8.502, 9.081], [8.389, 4.539, 12.775], [2.765, 4.144, 6.12], [6.256, 7.944, 6.625], [4.525, 3.687, 12.123], [4.014, 7.031, 9.947], [8.501, 5.274, 7.862], [3.185, 4.532, 14.192], [6.557, 0.323, 5.287], [7.849, 10.387, 6.218], [4.926, 9.368, 11.634], [7.849, 4.152, 10.153], [1.267, 0.123, 5.093], [1.148, 2.696, 9.662], [5.297, 0.058, 7.576], [2.272, 2.344, 8.436], [1.971, 1.234, 7.306], [5.749, 4.013, 6.801], [7.004, 6.656, 6.006], [8.268, 3.487, 11.575], [10.023, 2.201, 23.472], [1.161, 1.987, 17.418], [9.92, 3.186, 18.957], [8.23, 5.802, 19.466], [7.442, 0.327, 20.296], [3.625, 3.95, 23.899], [2.182, 7.448, 22.377], [4.773, 5.698, 23.465], [6.247, 2.139, 16.726], [9.677, 1.118, 15.424], [3.757, 9.397, 17.662], [10.021, 5.7, 23.481], [6.023, 5.699, 21.88], [6.065, 0.448, 23.846], [1.105, 2.113, 19.551], [4.543, 3.962, 20.494], [8.873, 7.451, 23.907], [1.996, 10.438, 15.289], [8.876, 0.457, 23.907], [7.611, 3.442, 16.076], [8.874, 3.949, 23.902], [4.772, 9.196, 23.471], [3.206, 9.219, 19.583], [0.772, 9.193, 21.895], [8.31, 1.466, 17.651], [8.327, 2.058, 19.567], [1.43, 9.539, 18.343], [0.816, 3.952, 23.845], [4.746, 7.882, 19.873], [4.242, 6.367, 12.773], [3.254, 5.661, 18.712], [3.3, 9.197, 22.083], [7.458, 7.525, 20.257], [6.837, 0.442, 15.622], [6.368, 9.198, 19.636], [8.552, 2.201, 22.083], [0.816, 0.45, 23.845], [7.438, 7.45, 22.374], [4.781, 0.011, 19.931], [3.624, 7.448, 23.898], [10.023, 9.2, 23.482], [1.32, 5.788, 19.489], [8.551, 9.202, 22.096], [3.297, 5.699, 22.082], [10.472, 9.206, 19.603], [0.779, 2.199, 21.89], [8.577, 5.638, 17.536], [2.152, 0.397, 20.337], [0.771, 5.703, 21.893], [3.303, 2.197, 22.088], [6.066, 3.955, 23.846], [4.705, 2.097, 20.001], [3.625, 0.446, 23.902], [8.543, 10.268, 16.513], [0.958, 5.427, 17.541], [2.006, 7.622, 20.234], [5.058, 3.815, 16.552], [7.439, 0.451, 22.379], [10.048, 6.895, 19.512], [8.55, 5.701, 22.092], [6.064, 7.445, 23.841], [4.831, 5.801, 19.902], [7.436, 3.952, 22.373], [2.542, 0.479, 17.035], [4.771, 2.198, 23.478], [10.024, 0.697, 19.825], [6.025, 2.205, 21.895], [7.774, 3.977, 20.283], [0.815, 7.451, 23.855], [6.026, 9.194, 21.888], [2.187, 3.948, 22.373], [2.188, 0.447, 22.374], [9.766, 2.999, 16.556], [3.179, 2.159, 18.714], [6.699, 9.239, 17.656], [8.68, 8.313, 11.327], [9.987, 7.043, 16.461], [9.313, 9.041, 18.023], [4.738, 7.428, 15.28], [9.538, 9.002, 15.288], [6.626, 5.352, 16.387], [6.235, 2.275, 18.758], [5.235, 9.506, 16.086], [0.31, 10.406, 14.069], [6.29, 5.707, 18.622], [2.847, 4.001, 16.934], [3.612, 1.896, 11.412], [4.36, 1.13, 16.368], [1.719, 3.944, 20.244], [1.454, 1.322, 11.975], [8.177, 6.136, 14.945], [4.943, 8.863, 13.165]]}, "structure_after_r2SCAN": {"cell_angstrom": [10.5, 10.5, 29.0], "elements": "Si O O O O O O Si O Si O O Si O Si Si O O O O O O O Si O Si Si Si O Si O O Si O Si O O O Si Si O O O O O O Si Si O O O O O O Si Si O O O O O Si Si O O O O Si O Si O Si Hf O O Hf O O Hf Hf Hf O O Hf O O Hf O O O O O O Hf Hf O O Hf O O O O O O O O Hf O O Hf O O Hf Hf O O Hf O O O O O O Hf O Hf O O O Hf O O O Hf Hf Hf Hf O O O O O Hf Hf Y O O Y La O O O Y O Y Y O La Y O O O O O", "tags": "11101010101011101001100101010110001111101001011000011100110100110100000121111222111222112121221211121112111222122122121122212111121221212121222211111111111111111111", "positions_angstrom": [[4.446, 4.794, 12.959], [3.349, 9.261, 10.989], [7.277, 6.983, 12.322], [4.388, 4.452, 5.978], [1.772, 7.051, 11.15], [7.135, 4.186, 5.911], [0.756, 3.636, 14.656], [8.097, 5.47, 6.286], [7.102, 2.338, 11.98], [2.338, 1.19, 5.722], [6.502, 1.274, 9.703], [5.652, 2.505, 7.355], [5.518, 7.392, 9.524], [6.918, 6.565, 9.74], [7.402, 5.76, 13.31], [0.326, 8.301, 8.347], [7.938, 10.335, 11.565], [5.387, 7.601, 7.956], [7.51, 8.94, 6.889], [5.295, 0.416, 11.758], [2.351, 7.827, 13.625], [2.685, 3.723, 7.69], [7.8, 0.941, 7.48], [0.627, 2.49, 11.069], [9.202, 10.196, 5.334], [6.839, 0.93, 11.253], [0.176, 9.542, 5.665], [1.158, 7.296, 12.624], [9.549, 5.746, 5.586], [1.443, 4.379, 13.432], [-0.063, 8.332, 12.491], [5.148, 8.707, 5.694], [6.307, 1.23, 8.127], [0.181, 9.492, 7.279], [2.703, 7.94, 10.194], [5.924, 4.99, 13.675], [9.668, 8.236, 9.424], [0.739, 5.847, 13.24], [7.339, 5.166, 8.996], [5.132, 10.328, 5.95], [9.561, 2.678, 11.301], [1.743, 5.409, 5.75], [5.978, 4.854, 8.192], [1.474, 3.641, 11.948], [0.517, 6.892, 7.557], [3.45, 1.869, 9.426], [3.944, 7.452, 13.668], [0.481, 6.482, 5.983], [0.49, 7.967, 5.197], [2.345, 2.781, 5.265], [3.814, 0.568, 5.405], [5.861, 8.667, 10.53], [1.834, 8.527, 9.0], [8.338, 4.579, 12.655], [2.765, 4.144, 6.12], [6.256, 7.944, 6.625], [4.461, 3.629, 11.895], [3.994, 6.993, 9.874], [8.501, 5.274, 7.862], [3.059, 4.528, 13.894], [6.557, 0.323, 5.287], [7.849, 10.387, 6.218], [4.842, 9.344, 11.61], [7.749, 4.107, 10.109], [1.267, 0.123, 5.093], [1.001, 2.62, 9.483], [5.297, 0.058, 7.576], [2.272, 2.344, 8.436], [1.971, 1.234, 7.306], [5.749, 4.013, 6.801], [7.004, 6.656, 6.006], [8.175, 3.461, 11.531], [9.753, 2.187, 23.012], [0.888, 1.927, 16.994], [9.664, 3.173, 18.525], [7.976, 5.782, 19.083], [7.167, 0.317, 19.837], [3.355, 3.936, 23.438], [1.912, 7.434, 21.917], [4.503, 5.684, 23.004], [5.996, 2.144, 16.264], [9.403, 1.133, 14.992], [3.504, 9.395, 17.193], [9.751, 5.686, 23.02], [5.753, 5.685, 21.42], [5.795, 0.434, 23.386], [0.838, 2.097, 19.107], [4.26, 3.944, 20.059], [8.603, 7.437, 23.447], [1.759, 10.447, 14.788], [8.606, 0.443, 23.446], [7.358, 3.45, 15.653], [8.604, 3.935, 23.442], [4.502, 9.182, 23.01], [2.951, 9.196, 19.109], [0.502, 9.18, 21.435], [8.056, 1.478, 17.206], [8.063, 2.046, 19.118], [1.161, 9.487, 17.839], [0.546, 3.938, 23.385], [4.487, 7.875, 19.425], [4.174, 6.341, 12.507], [2.993, 5.676, 18.285], [3.03, 9.183, 21.623], [7.218, 7.541, 19.81], [6.572, 0.438, 15.167], [6.112, 9.19, 19.193], [8.282, 2.188, 21.623], [0.546, 0.436, 23.385], [7.168, 7.436, 21.913], [4.498, -0.001, 19.488], [3.354, 7.434, 23.437], [9.754, 9.186, 23.022], [1.07, 5.775, 19.046], [8.281, 9.188, 21.636], [3.027, 5.685, 21.621], [10.253, 9.249, 19.186], [0.509, 2.185, 21.429], [8.338, 5.538, 17.193], [1.814, 0.318, 19.861], [0.501, 5.689, 21.433], [3.033, 2.183, 21.628], [5.796, 3.941, 23.385], [4.474, 2.085, 19.55], [3.355, 0.432, 23.441], [8.276, 10.282, 16.08], [0.699, 5.375, 17.113], [1.746, 7.616, 19.784], [4.812, 3.813, 16.156], [7.169, 0.438, 21.918], [9.805, 6.899, 19.023], [8.28, 5.688, 21.632], [5.794, 7.431, 23.381], [4.552, 5.794, 19.498], [7.166, 3.938, 21.913], [2.269, 0.449, 16.556], [4.502, 2.185, 23.017], [9.747, 0.705, 19.391], [5.756, 2.191, 21.434], [7.507, 3.948, 19.846], [0.545, 7.437, 23.395], [5.756, 9.181, 21.428], [1.917, 3.934, 21.912], [1.918, 0.434, 21.914], [9.508, 3.017, 16.157], [2.916, 2.123, 18.301], [6.452, 9.24, 17.213], [8.525, 8.288, 11.205], [9.728, 7.11, 16.251], [9.034, 9.088, 17.643], [4.592, 7.226, 15.103], [9.271, 9.004, 14.906], [6.354, 5.372, 16.076], [5.979, 2.266, 18.3], [5.0, 9.49, 15.658], [0.013, 10.415, 13.645], [6.041, 5.712, 18.263], [2.607, 3.947, 16.572], [3.432, 1.836, 11.473], [4.088, 1.138, 15.908], [1.458, 3.932, 19.784], [1.222, 1.149, 11.755], [7.961, 6.213, 14.736], [4.764, 8.819, 13.137]]}, "run_times": ["melt and quench of 2 cells with the learned potential PET-MAD, 64 runs (164 atoms): 2,254 to 5,238 s each on 4 vCPUs (AMD EPYC, Intel Xeon).", "r²SCAN relaxation, 128 runs (164 atoms): 128 to 759 s each on 16 vCPUs (AMD EPYC, Intel Xeon).", "HSE06 single point, 4 runs (164 atoms): 476 to 512 s each on 16 vCPUs (AMD EPYC)."]}